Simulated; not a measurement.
{"formula": "FrCr3Se3", "space_group": "P6_3/m", "property": "magnetocrystalline anisotropy and orbital moments", "method": {"name": "r²SCAN with spin–orbit coupling, in the projected form, by second variation, without the spins' canting", "program": "dft", "known_error": "Our tests hardly cover such a crystal, and so don't give its error. r²SCAN has no unique form for spins that can tilt. On 60 random magnets with small cells, in the DFT code but with older PAW data and coarser k-meshes, the spin–orbit part in its multicollinear form, which we trust less, differed from the projected form's by a median of 21%, and had the other sign for 6."}, "notes": ["In the calculated order, spins are opposed in all of the Cr–Cr pairs at 2.87 Å and in none at 3.02 Å. The real crystal's pattern can be another.", "With so heavy an element, second variation can be a third off a self-consistent result.", "The anisotropy is for 0 K, and includes the dipolar energy. We haven't tested the orbital moments against measurements.", "The remaining notes are on the crystal's structure and ground state.", "Nearly all the compounds of Fr from which the hull is built are copies of like elements' compounds, so a missing competing phase is likelier than usual.", "r²SCAN can choose the wrong magnetic order, or give one to a crystal that really has none."], "caution": "Some of these results are doubtful; see the notes after them.", "structure": {"cell": {"a": 9.784, "c": 4.548}, "sites": [["Fr", "2c", "1/3", "2/3", 0.25], ["Cr", "6h", 0.0286, 0.1908, 0.25], ["Se", "6h", 0.3201, 0.2713, 0.25]], "relaxed_in": "r²SCAN", "starting_structure": "a guess, made by putting other elements into another crystal's structure, with its cell estimated from like compounds, by learned potentials and a fit to DFT's volumes"}, "values": {"anisotropy_constant_MJ_per_m3": -0.59, "anisotropy_energy_meV_per_magnetic_atom": -0.23, "easy_plane_at_right_angles_to": "c", "direction_is_clear_of_the_known_error": null, "orbital_moments_μB": {"spins along c": {"Cr": -0.002, "Se": 0.004}, "spins along a": {"Cr": 0.0, "Se": -0.001}}}, "ground_state": {"method": "r²SCAN", "program": "dft", "energy_above_hull_meV_per_atom": 0, "magnetic_order": "antiferromagnetic"}, "notes_on_the_results": {"notes": ["These values may be far off, even in sign, since it is an insulator whose Cr has 4 of one spin's d orbitals, and none of the other's, over 80% full.", "Spin–orbit coupling is added to the collinear state by second variation. In r²SCAN the spin moments within atomic spheres are Cr ±3.25 μB. Without spin–orbit coupling, and on a rough k-mesh, the gap is about 0.9 eV.", "The spins come out lying in the plane at right angles to c. Along c they cost 0.232 meV per magnetic atom more, so K = −0.59 MJ/m³. In our tests on insulators semilocal functionals have missed by as much as this K, so which direction is easiest is in some doubt.", "In meV per magnetic atom, the energy along a less that along c is made of −0.145 from spin–orbit coupling in second variation and −0.087 from the dipolar fields between the atoms (without a sample's shape). Half the change in each element's spin–orbit energy is Fr +0.003, Cr −0.022, Se −0.126. That splits what two elements cause together equally between them, and would add up to the first part if second order were exact.", "Orbital moments are means over a site's atoms, projected on orthogonalised (Löwdin) atomic orbitals, in second variation, and positive where parallel to the atom's spin.", "The dipolar part is summed over the spin density of the run without spin–orbit coupling. It leaves out each atom's field on itself, taking an atom to be all the points that lie nearest to it. With touching spheres as the atoms, it would be −0.094 meV per magnetic atom, in place of −0.087.", "In its projected form, r²SCAN sees the spin density only along the direction that is being tested, so a tilt of the spins away from that direction has no exchange field. Symmetry lets the spins cant when they lie along some of these directions. The projected form leaves out the energy of that canting, which can exceed the whole anisotropy, and reverse its sign. Second variation in the multicollinear form, which includes canting but can also give an ion a false anisotropy, above all one of spin ½, would make the whole energy along a less that along c −0.214 meV per magnetic atom, in place of −0.232.", "The finest k-mesh has 432 points, with a smearing of 0.05 eV. The directions are compared by their free energies at that smearing. The PAW data and the cutoff, of 528 eV, are the defaults of the DFT code.", "The remaining notes are on the crystal's structure and ground state.", "Without a U, the gap in r²SCAN of a compound with moments on an open d shell can be several times too narrow."]}, "run_times": {"this_property": ["r²SCAN single point (14 atoms, 54 k-points, spin-polarised): 40 s on 4 vCPUs (Intel Xeon).", "NumPy and SciPy, dipolar sum over the spin density: 29 s on 4 vCPUs (Intel Xeon).", "r²SCAN single point with force-theorem magnetic anisotropy, continued from the converged state, 2 runs (14 atoms, 54 k-points, 432-point k-mesh for the non-self-consistent bands, spin-polarised): 4.5 to 5.7 min each on 4 vCPUs (Intel Xeon).", "Together these used 45 vCPU-minutes."]}}